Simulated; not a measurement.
{"formula": "C9H11Cd2NO13", "space_group": "P-1", "property": "surface energy and band edges", "of": {"face": "(0 0 1)", "termination": "half a plane of H, with H2O at 0.24 Å beneath it as cut"}, "method": {"name": "r²SCAN+rVV10 on a slab, with HSE06 for the band edges that are marked so", "program": "dft", "known_error": "In our tests on ten faces, ionisation energies were on average 0.4 eV off in HSE06 and 0.8 in r²SCAN, and up to 1.1 and 1.7 too low (MgO), and seven faces' affinities 0.3 and 0.4 eV off on average, and up to 0.9 and 1.2; the surface energy is untested."}, "notes": ["The cut leaves half of one plane on each side, and a face that ends in a whole plane can have very different values.", "The cut breaks 9.4 H–O (0.98 to 0.99 Å) and 3.1 Cd–O (2.37 Å) bonds per nm², besides 3.1 H···O (1.88 Å) hydrogen bonds, for the two new faces together.", "The slab is bare and stoichiometric. A learned potential (PET-OMat) chose its cut and starting positions, from which r²SCAN+rVV10 relaxed it, with its middle held. A reconstruction may have been missed.", "The remaining notes are on the crystal's structure and ground state.", "The gap in r²SCAN+rVV10 is typically 20 to 30% too narrow, by our tests."], "caution": "Some of these results are doubtful; see the notes after them.", "structure": {"cell": {"a": 8.226, "b": 8.444, "c": 11.397, "alpha": 89.91, "beta": 69.97, "gamma": 67.08}, "sites": [["N", "2i", 0.238, 0.4476, 0.0107], ["H", "2i", 0.0182, 0.2031, 0.5582], ["H", "2i", 0.0043, 0.2875, 0.4311], ["H", "2i", 0.0321, 0.0349, 0.7181], ["H", "2i", 0.1643, 0.1334, 0.682], ["H", "2i", 0.2143, 0.8496, 0.8477], ["H", "2i", 0.2107, 0.3183, 0.5037], ["H", "2i", 0.2838, 0.9035, 0.5177], ["H", "2i", 0.3846, 0.8926, 0.3705], ["H", "2i", 0.4109, 0.2546, 0.5181], ["H", "2i", 0.4097, 0.1403, 0.3154], ["H", "2i", 0.4575, 0.0095, 0.8007], ["Cd", "2i", 0.2666, 0.1987, 0.1115], ["Cd", "2i", 0.353, 0.5576, 0.4034], ["C", "2i", 0.1838, 0.6125, 0.7129], ["C", "2i", 0.2075, 0.5976, 0.8376], ["C", "2i", 0.2124, 0.2937, 0.8444], ["C", "2i", 0.2156, 0.4539, 0.9005], ["C", "2i", 0.2221, 0.7353, 0.8931], ["C", "2i", 0.2455, 0.7268, 0.0083], ["C", "2i", 0.2565, 0.5773, 0.063], ["C", "2i", 0.2599, 0.8784, 0.0643], ["C", "2i", 0.3019, 0.5493, 0.1795], ["O", "2i", 0.0219, 0.6882, 0.4781], ["O", "2i", 0.0199, 0.6735, 0.7115], ["O", "2i", 0.113, 0.9961, 0.1429], ["O", "2i", 0.1239, 0.0556, 0.6446], ["O", "2i", 0.2023, 0.2952, 0.7372], ["O", "2i", 0.2268, 0.1694, 0.9075], ["O", "2i", 0.312, 0.4119, 0.225], ["O", "2i", 0.345, 0.2932, 0.4589], ["O", "2i", 0.333, 0.6661, 0.2249], ["O", "2i", 0.3338, 0.5765, 0.6156], ["O", "2i", 0.3792, 0.8229, 0.4395], ["O", "2i", 0.4107, 0.0524, 0.2588], ["O", "2i", 0.4148, 0.8925, 0.0201]], "relaxed_in": "r²SCAN+rVV10", "starting_structure": "a measured one from the Crystallography Open Database", "slab": {"atoms": 144, "thickness_A": 21.2, "surface_cell": {"a": 8.23, "b": 8.44, "gamma": 67.1}}}, "values": {"surface_energy_J_per_m2": 0.42, "ionisation_energy_eV": 6.29, "electron_affinity_eV": 3.01, "ionisation_energy_hse06_eV": 6.95, "electron_affinity_hse06_eV": 2.61, "gap_at_face_eV": 3.28, "tensile_surface_stress_averaged_over_directions_N_per_m": 0.1, "outer_atoms_move_out_from_slab_middle_A": {"H": 0.18}}, "ground_state": {"method": "r²SCAN+rVV10", "program": "dft", "energy_above_hull_meV_per_atom": 102, "magnetic_order": "none"}, "notes_on_the_results": {"notes": ["Relaxing forms new H–O bonds of 0.98 Å in place of severed ones.", "It moves H atoms by up to 1.9 Å, so the values are of a face that has rearranged, and may no longer end as it was cut.", "Another cut of this face gives 0.49 J/m²."]}, "run_times": {"this_property": ["The learned potential PET-OMat, first guess at the structure, which DFT may not use (72 atoms): 34 s on 4 vCPUs (AMD EPYC).", "The learned potential PET-OMat, screening and relaxations of candidate slabs, 5 runs: from 8 s (at most 128 atoms) to 19 min (at most 200 atoms, 8 faces) on 16 vCPUs, summing to 36 min.", "r²SCAN+rVV10 relaxation in a fixed cell, 8 runs (4 k-points, cell with vacuum): from 40 s (72 atoms, 10 steps) to 2.9 min (216 atoms, 10 steps) on 16 vCPUs (Intel Xeon), summing to 13 min.", "r²SCAN+rVV10 single point, 15 runs: from 10 s (72 atoms, 3×3×3 k-mesh) to 1.8 min (216 atoms, 6 k-points, cell with vacuum) on 16 vCPUs (Intel Xeon), summing to 9.9 min.", "r²SCAN+rVV10 single point with band energies, 5 runs: from 14 s (72 atoms, 12 k-points, bands at 1 k-point) to 3.9 min (216 atoms, 6 k-points, bands at 17 k-points, cell with vacuum) on 16 vCPUs (Intel Xeon), summing to 10 min.", "HSE06 single point with band energies (72 atoms, 12 k-points, bands at 5 k-points): 60 s on 32 vCPUs (Intel Xeon).", "HSE06 single point, 4 runs (4 k-points, cell with vacuum): from 50 s (72 atoms) to 3.9 min (144 atoms) on 16 vCPUs (Intel Xeon), summing to 9.9 min.", "Together these used 22 vCPU-hours.", "These runs were for 4 cuts of its faces together."]}}